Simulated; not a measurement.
{"formula": "MgNb2Ni9", "space_group": "P4/mmm", "property": "electric field gradients and quadrupole couplings", "method": {"name": "r²SCAN", "program": "our DFT code", "known_error": "In our tests on 74 crystals, 83 quadrupole couplings of various elements lay typically 10% from the measured ones, and within 25% four times in five, though small ones can be far off."}, "notes": ["The gradients are for atoms at rest. Vzz is the tensor's principal value of largest size. A coupling is the size of eQVzz/h, for the isotope's tabulated quadrupole moment Q (Stone, IAEA, INDC(NDS)-0833, 2021). A site's number counts its element's sites in the structure's order.", "The gradient at Ni1, Ni2, Ni3 and Ni4 is less sure than the known error says. In our repeats of gradients over 0.3 × 10²¹ V/m² that passed our other checks, our DFT code's and VASP's sizes differed by over a quarter at 17 of 48 sites of Ni and 12 of 44 of Ir, against 4% of all others."], "caution": "Some of these results are doubtful; see the notes after them.", "values": {"sites": {"Mg": {"Vzz_1e21_V_per_m2": 0.01}, "Nb": {"Vzz_1e21_V_per_m2": 0.99, "asymmetry": 0.0, "Vzz_axis": "along c", "isotope": "93Nb", "quadrupole_coupling_size_MHz": 7.7, "highest_NQR_line_MHz": 1.28}, "Ni1": {"Vzz_1e21_V_per_m2": -1.57, "asymmetry": 0.0, "isotope": "61Ni", "quadrupole_coupling_size_MHz": 6.13, "highest_NQR_line_MHz": 3.07}, "Ni2": {"Vzz_1e21_V_per_m2": -2.85, "asymmetry": 0.12, "isotope": "61Ni", "quadrupole_coupling_size_MHz": 11.2, "highest_NQR_line_MHz": 5.6}, "Ni3": {"Vzz_1e21_V_per_m2": -3.29, "asymmetry": 0.0, "isotope": "61Ni", "quadrupole_coupling_size_MHz": 12.9, "highest_NQR_line_MHz": 6.44}, "Ni4": {"Vzz_1e21_V_per_m2": -3.28, "asymmetry": 0.36, "isotope": "61Ni", "quadrupole_coupling_size_MHz": 12.9, "highest_NQR_line_MHz": 6.57}}}, "structure": {"cell": {"a": 3.635, "c": 10.826}, "sites": [["Mg", "1a", 0, 0, 0], ["Nb", "2g", 0, 0, 0.3267], ["Ni", "1c", 0.5, 0.5, 0], ["Ni", "2e", 0, 0.5, 0.5], ["Ni", "2h", 0.5, 0.5, 0.336], ["Ni", "4i", 0, 0.5, 0.1691]], "relaxed_in": "r²SCAN", "starting_structure": "a calculated one from the Alexandria database"}, "ground_state": {"method": "r²SCAN", "program": "our DFT code", "energy_above_hull_meV_per_atom": 15, "magnetic_order": "none"}, "notes_on_the_results": {"notes": ["By Löwdin's projections, Nb's d orbitals hold 4.48 electrons, and dxy + dx²−y² − (dxz + dyz)/2 − dz² is +0.01, with z along the axis of Vzz. These counts move charge from anions to cations, so they compare only between sites with like neighbours, and to about 0.03 electron. A positive imbalance makes Vzz more positive, but uneven p orbitals, which aren't counted, often outweigh it.", "At Mg, Ni1, Ni2, Ni3 and Ni4, a coarser mesh of k-points may change the gradient by up to a quarter, or by 0.04 × 10²¹ V/m² where it is small.", "At Mg the asymmetry comes out as 0.00, and 25Mg's coupling and highest NQR line as 0.048 and 0.014 MHz. Only Vzz is given as a value, and it shows only that the gradient is near zero, since in a metal so small a one may be mostly the k-mesh's noise."]}, "run_times": {"this_property": ["Our DFT code, r²SCAN single point with electric field gradients (12 atoms, 1,296 k-points): 21 s on 16 vCPUs (AMD EPYC).", "Our DFT code, r²SCAN single point with electric field gradients (12 atoms, 588 k-points): 40 s on 4 vCPUs (AMD EPYC).", "Our DFT code, r²SCAN single point (12 atoms, 588 k-points): 51 s on 4 vCPUs (AMD EPYC).", "Together these used 12 vCPU-minutes."]}}